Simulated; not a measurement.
{"formula": "TbCuB5O10", "space_group": "Ibam", "property": "magnetic ground state among collinear orders", "method": {"name": "r²SCAN+U (U = 3 eV on Cu)", "program": "our DFT code", "known_error": "It can choose the wrong order, or give one to a crystal that really has none, and on three antiferromagnets of divalent Cu in our tests, r²SCAN with a U made the strongest coupling 1.3 to 1.9 times the measured one. Its competing phases and elements may have used one too. Put on one zero, their energies agreed within 0.13 meV per atom in nine of ten, but about one magnetic run in fifty ended in another state."}, "notes": ["The moments are spins alone, and a site's is that within a sphere whose radius is about 0.4 of its atom's shortest bond.", "A label such as O2 counts that element's sites, in the structure's order.", "A measured crystal that otherwise matches it is reported with a distortion to a lower symmetry, which the calculated one lacks.", "Tb is calculated as trivalent, with its 4f electrons held in the core, so their moment and levels are left out. Its PAW file is pslibrary's, regenerated with an added f projector that was set by agreement with VASP.", "Tb's filled 4f level can really lie above the anions' bands, and narrow the gap greatly.", "In our tests on ten oxides and oxychlorides of divalent Cu, the gap in r²SCAN with a U missed measured ones by 0.4 eV on average, and was from 1.0 too narrow to 0.4 too wide."], "caution": "Some of these results are doubtful; see the notes after them.", "values": {"magnetic_order_without_4f_moments": "ferromagnetic", "kind_of_order_is_decided_in_this_method": false, "net_moment_without_4f_moments_μB_per_formula_unit": 1.0, "magnetisation_without_4f_moments_T": 0.069, "site_moments_without_4f_moments_μB": {"Cu": 0.74, "O2": 0.05}}, "structure": {"cell": {"a": 6.253, "b": 8.468, "c": 12.719}, "sites": [["Tb", "4a", 0, 0, 0.25], ["Cu", "4c", 0, 0, 0], ["B", "4b", 0.5, 0, 0.25], ["B", "16k", 0.1163, 0.3105, 0.0979], ["O", "8j", 0.1508, 0.3785, 0], ["O", "16k", 0.0609, 0.1584, 0.1094], ["O", "16k", 0.1485, 0.4059, 0.1856]], "relaxed_in": "r²SCAN+U (U = 3 eV on Cu)", "starting_structure": "a measured one from the Crystallography Open Database"}, "ground_state": {"method": "r²SCAN+U", "program": "our DFT code", "energy_above_hull_meV_per_atom": 27}, "notes_on_the_results": {"notes": ["The crystal's relaxation began in space group Iba2 with 34 atoms in the primitive cell, and ended within 0.03 Å of the higher symmetry of space group Ibam.", "The magnetic order is undecided, since the lowest states are too close to rank with confidence. One of them has opposed spins and no net moment, and the values are for another.", "No state is clearly lower than this one, of those found from nine collinear starts. With the two compared states relaxed and with the full k-points, the best other state, in which the share of Cu–Cu pairs that are opposed is half at 5.26 Å, all at 6.25 Å and none at 6.36 Å, lies 0.1 meV per Cu lower. That is so slight that parallel spins are shown by convention.", "The electrons with a U may settle in several states, and this is the lowest that a search found in this cell."]}}